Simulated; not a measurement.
{"material": "PbSn₀.₅Ti₀.₅O₃/SrHfO₃ on SrHfO₃(001)", "family": "junctions of perovskite oxides", "design": {"substrate": "SrHfO3", "face": "001", "first": "PbSn0.5Ti0.5O3", "second": "SrHfO3"}, "junction": "PbSn₀.₅Ti₀.₅O₃/SrHfO₃ on SrHfO₃(001)", "structure": "perovskite", "substrate": "SrHfO₃", "face": "(001)", "method": {"program": "dft", "version": "0.2.0 for most permittivities and relaxations of superlattices", "settings": "PAW at 520 eV. Each layer is relaxed in r²SCAN as a strained bulk crystal. Its band edges are those of a dielectric-dependent hybrid, which is PBE0 with its share of exact exchange set once to the inverse of the layer's electronic permittivity in r²SCAN. r²SCAN adds the shifts from a finer k-mesh and from spin–orbit coupling. The potentials at the atoms of an r²SCAN superlattice line up the two layers, whose middles are held while the interfaces relax, and the barriers are the mean of its two interfaces'."}, "check_against_measurements": {"summary": "The barrier for holes was compared with five measured junctions (Schafranek et al., 2011; Treske et al., 2015; Baniecki et al., 2017; Kim et al., 2019; Hoffmann et al., 2026), which are too few for a verdict. Two of the five are photoemission values that their authors think 0.3 and 0.4 eV too small, and two more junctions were left out since laboratories disagree. Its mean error was 0.58 eV in a value, more than the measured values' mean size of 0.34 eV, and 0.43 eV in a change between two junctions, which beats predicting no change (0.73 eV) only through one of the five. Two barriers calculated as 1.1 eV were measured as 0.16 and 0.30 eV, and one calculated as −0.54 eV as 0.15 eV. HSE06, which hadn't been chosen beforehand, did better on the same five, with 0.37 eV in a value and 0.16 eV in a change. The barrier for electrons did worse than predicting no change, with a mean error of 1.2 eV on six junctions, whose values were derived from valence offsets and gaps, or from tunnelling fits that their authors call underestimates (Kim et al., 2017 and 2019; Cho et al., 2021). Alloys and the gaps are unchecked.", "properties": {"barrier for holes": {"bar": "missed, with too few cases, an error in a change of 0.43 eV, against a bar of 0.35 and 0.73 for predicting no change, and an error in a value of 0.58 eV, against a bar of 0.17", "least_change_taken_as_resolved": "0.75 eV"}}, "failed": {"barrier for electrons": "an error in a change of 0.83 eV, against a bar of 0.13 and 0.27 for predicting no change"}}, "warnings": "An alloy is one small ordered cell, the interfaces are undoped, and the atoms don't vibrate. Whether a layer could be grown, or would relax its strain, separate or take another structure, is untested. Each bulk layer keeps a centre of inversion, so a ferroelectric is calculated unpolarised. The superlattice's free planes can polarise. In five junctions with a titanate, barring their moves in the plane changed the r²SCAN line-up by up to 0.05 eV. Relaxed in the DFT code's r²SCAN, eleven alloys' lattice constants lay from 0.1% below to 0.8% above the interpolated ones, so an alloy's strains can be out by that much. Two B cations in equal amounts are in rock-salt order, whose gap may be far from a random alloy's. The layers share an AO plane at one interface and a BO₂ plane at the other, and the barriers are the mean of the two. Those planes leave no charge even where the cations' valences differ, so any electron gas is left out.", "definitions": "The barrier for electrons is the second layer's conduction edge less the first's, and that for holes is the first's valence edge less the second's. Of the four methods, the last is the result, and the only one that the check against measurements speaks of. The substrate only sets the lattice in the plane. Strain is positive under tension, against a lattice that in an alloy is interpolated linearly between calculated ones.", "barriers_from_the_first_layer_into_the_second_eV": {"r²SCAN": {"electrons": 1.719, "holes": 0.541}, "HSE06": {"electrons": 1.842, "holes": 0.825}, "dielectric-dependent hybrid": {"electrons": 2.118, "holes": 1.241}, "that hybrid with spin–orbit coupling": {"electrons": 2.239, "holes": 1.184}}, "calculated_alignment": "straddling (type I)", "layers": [{"material": "PbSn₀.₅Ti₀.₅O₃", "is_an_ordered_model_of_an_alloy": true, "strains_along_the_cell_vectors_in_the_plane_percent": [2.08, 2.08], "principal_strains_in_the_plane_percent": [2.08, 2.08], "strain_along_the_growth_percent": -2.01, "mean_bonds_A": {"Sn–O": 2.08, "Ti–O": 1.988}, "mean_B_O_B_angles_degrees": {"in the plane": 165.9, "across the plane": 162.9}, "electronic_permittivity_r2scan": 6.38, "share_of_exact_exchange": 0.157, "orbitals_of_the_edges_r2scan": {"valence": {"O 2p": 0.721, "Sn 5p": 0.008, "Pb 6s": 0.265}, "conduction": {"O 2s": 0.196, "O 2p": 0.041, "Sn 5s": 0.122, "Ti 4s": 0.008, "Ti 3d": 0.347, "Pb 6p": 0.284}}, "gap_eV": {"r²SCAN": 2.502, "HSE06": 3.175, "dielectric-dependent hybrid": 3.183, "that hybrid with spin–orbit coupling": 3.014}, "structure_before_relaxing_A": {"symbols": ["O", "O", "O", "O", "O", "O", "O", "O", "O", "O", "O", "O", "Sn", "Ti", "Ti", "Sn", "Pb", "Pb", "Pb", "Pb"], "cell": [[5.78, 0.0, 0.0], [0.0, 5.78, 0.0], [0.0, 0.0, 7.908517]], "positions": [[1.3005, 1.5895, -0.19772], [4.1905, 1.3005, 0.19772], [1.5895, 4.4795, -0.19772], [4.4795, 4.1905, 0.19772], [0.28899, 0.0, 1.977129], [2.60101, 2.89, 1.977129], [1.3005, 1.5895, 4.151978], [4.1905, 1.3005, 3.756539], [1.5895, 4.4795, 4.151978], [4.4795, 4.1905, 3.756539], [-0.28899, 0.0, 5.931388], [3.17899, 2.89, 5.931388], [0.0, 0.0, 0.0], [2.89, 2.89, 0.0], [0.0, 0.0, 3.954258], [2.89, 2.89, 3.954258], [2.89, 0.0, 1.977129], [0.0, 2.89, 1.977129], [2.89, 0.0, 5.931388], [0.0, 2.89, 5.931388]]}, "structure_after_relaxing_A": {"symbols": ["O", "O", "O", "O", "O", "O", "O", "O", "O", "O", "O", "O", "Sn", "Ti", "Ti", "Sn", "Pb", "Pb", "Pb", "Pb"], "cell": [[5.78, 0.0, 0.0], [0.0, 5.78, 0.0], [-0.053927, 0.0, 7.846447]], "positions": [[1.424492, 1.47114, 7.593688], [4.300533, 1.4701, 0.252792], [1.425541, 4.3099, 7.593655], [4.301581, 4.30886, 0.252759], [0.280413, 0.000293, 2.018548], [2.582624, 2.890293, 1.904676], [1.38357, 1.4199, 4.176015], [4.341455, 1.41886, 3.670464], [1.384618, 4.36114, 4.175983], [4.342504, 4.3601, 3.670432], [5.44566, -0.000293, 5.8279], [3.14345, 2.889707, 5.941771], [0.0, -0.0, -0.0], [2.89, 2.89, -0.0], [-0.026963, -0.0, 3.923224], [2.863037, 2.89, 3.923224], [2.964094, -0.000671, 1.956254], [-0.101057, 2.889329, 1.966969], [2.76198, 0.000671, 5.890193], [0.04713, 2.890671, 5.879478]]}}, {"material": "SrHfO₃", "is_an_ordered_model_of_an_alloy": false, "strains_along_the_cell_vectors_in_the_plane_percent": [0.0, 0.0], "principal_strains_in_the_plane_percent": [0.0, 0.0], "strain_along_the_growth_percent": -0.1, "mean_bonds_A": {"Hf–O": 2.082}, "mean_B_O_B_angles_degrees": {"in the plane": 158.0, "across the plane": 157.3}, "electronic_permittivity_r2scan": 4.08, "share_of_exact_exchange": 0.245, "orbitals_of_the_edges_r2scan": {"valence": {"O 2p": 0.979, "Hf 5p": 0.009, "Hf 4f": 0.009}, "conduction": {"O 2p": 0.023, "Hf 5d": 0.977}}, "gap_eV": {"r²SCAN": 4.762, "HSE06": 5.842, "dielectric-dependent hybrid": 6.542, "that hybrid with spin–orbit coupling": 6.437}, "structure_before_relaxing_A": {"symbols": ["O", "O", "O", "O", "O", "O", "O", "O", "O", "O", "O", "O", "Hf", "Hf", "Hf", "Hf", "Sr", "Sr", "Sr", "Sr"], "cell": [[5.78, 0.0, 0.0], [0.0, 5.78, 0.0], [0.0, 0.0, 8.174]], "positions": [[1.3005, 1.5895, -0.204354], [4.1905, 1.3005, 0.204354], [1.5895, 4.4795, -0.204354], [4.4795, 4.1905, 0.204354], [0.288995, 0.0, 2.0435], [2.601005, 2.89, 2.0435], [1.3005, 1.5895, 4.291354], [4.1905, 1.3005, 3.882646], [1.5895, 4.4795, 4.291354], [4.4795, 4.1905, 3.882646], [-0.288995, 0.0, 6.1305], [3.178995, 2.89, 6.1305], [0.0, 0.0, 0.0], [2.89, 2.89, 0.0], [0.0, 0.0, 4.087], [2.89, 2.89, 4.087], [2.89, 0.0, 2.0435], [0.0, 2.89, 2.0435], [2.89, 0.0, 6.1305], [0.0, 2.89, 6.1305]]}, "structure_after_relaxing_A": {"symbols": ["O", "O", "O", "O", "O", "O", "O", "O", "O", "O", "O", "O", "Hf", "Hf", "Hf", "Hf", "Sr", "Sr", "Sr", "Sr"], "cell": [[5.78, 0.0, 0.0], [0.0, 5.78, 0.0], [0.0, 0.0, 8.165971]], "positions": [[1.258834, 1.631939, 7.868337], [4.148834, 1.258061, 0.297634], [1.631166, 4.521939, 7.868337], [4.521166, 4.148061, 0.297634], [0.401186, 0.085236, 2.041493], [2.488814, 2.975236, 2.041493], [1.258834, 1.631939, 4.380619], [4.148834, 1.258061, 3.785352], [1.631166, 4.521939, 4.380619], [4.521166, 4.148061, 3.785352], [5.378814, -0.085236, 6.124478], [3.291186, 2.804764, 6.124478], [0.0, -0.0, 0.0], [2.89, 2.89, 0.0], [0.0, -0.0, 4.082985], [2.89, 2.89, 4.082985], [2.920669, -0.14694, 2.041493], [-0.030669, 2.74306, 2.041493], [2.859331, 0.14694, 6.124478], [0.030669, 3.03694, 6.124478]]}}], "superlattice": {"thicknesses_A": {"PbSn₀.₅Ti₀.₅O₃": 21.6, "SrHfO₃": 26.5}, "atoms_held": [1, 3, 6, 8, 11, 14, 17, 20, 23, 26, 29, 31, 34, 36, 39, 42, 45, 48, 51, 53, 56, 59, 63, 66, 70, 73, 76, 79, 82, 85, 89, 92, 95, 98, 102, 105, 108, 111, 115, 118], "structure_before_relaxing_A": {"symbols": ["O", "O", "O", "O", "O", "O", "O", "O", "O", "O", "O", "O", "O", "O", "O", "O", "O", "O", "O", "O", "O", "O", "O", "O", "O", "O", "O", "O", "O", "O", "O", "O", "O", "Sn", "Sn", "Sn", "Ti", "Ti", "Ti", "Ti", "Ti", "Sn", "Sn", "Sn", "Pb", "Pb", "Pb", "Pb", "Pb", "Pb", "Pb", "Pb", "Pb", "Pb", "Pb", "O", "O", "O", "O", "O", "O", "O", "O", "O", "O", "O", "O", "O", "O", "O", "O", "O", "O", "O", "O", "O", "O", "O", "O", "O", "O", "O", "O", "O", "O", "O", "O", "O", "O", "O", "O", "O", "O", "O", "Hf", "Hf", "Hf", "Hf", "Hf", "Hf", "Hf", "Hf", "Hf", "Hf", "Hf", "Hf", "Hf", "Sr", "Sr", "Sr", "Sr", "Sr", "Sr", "Sr", "Sr", "Sr", "Sr", "Sr", "Sr", "Sr"], "cell": [[5.78, 0.0, 0.0], [0.0, 5.78, 0.0], [-0.148299, 0.0, 48.117135]], "positions": [[1.33012, 1.47114, 47.864376], [1.424492, 1.47114, 7.593688], [1.370565, 1.47114, 15.440135], [4.246606, 1.4701, 8.099239], [4.192679, 1.4701, 15.945686], [1.331169, 4.3099, 47.864343], [1.425541, 4.3099, 7.593655], [1.371614, 4.3099, 15.440102], [4.247654, 4.30886, 8.099206], [4.193727, 4.30886, 15.945653], [0.280413, 0.000293, 2.018548], [0.226486, 0.000293, 9.864995], [0.172559, 0.000293, 17.711442], [2.582624, 2.890293, 1.904676], [2.528697, 2.890293, 9.751123], [2.47477, 2.890293, 17.59757], [1.38357, 1.4199, 4.176015], [1.329643, 1.4199, 12.022462], [1.275716, 1.4199, 19.868909], [4.341455, 1.41886, 3.670464], [4.287528, 1.41886, 11.516911], [4.233601, 1.41886, 19.363358], [1.384618, 4.36114, 4.175983], [1.330691, 4.36114, 12.02243], [1.276764, 4.36114, 19.868877], [4.342504, 4.3601, 3.670432], [4.288577, 4.3601, 11.516879], [4.23465, 4.3601, 19.363326], [5.44566, 5.779707, 5.8279], [5.391733, 5.779707, 13.674347], [3.14345, 2.889707, 5.941771], [3.089523, 2.889707, 13.788218], [3.035596, 2.889707, 21.634665], [-0.0, 0.0, -0.0], [5.726073, 0.0, 7.846447], [5.672146, 0.0, 15.692894], [2.836073, 2.89, 7.846447], [2.782146, 2.89, 15.692894], [5.753037, 0.0, 3.923224], [5.69911, 0.0, 11.769671], [5.645183, 0.0, 19.616118], [2.863037, 2.89, 3.923224], [2.80911, 2.89, 11.769671], [2.755183, 2.89, 19.616118], [2.964094, 5.779329, 1.956254], [2.910167, 5.779329, 9.802701], [2.85624, 5.779329, 17.649148], [5.678943, 2.889329, 1.966969], [5.625016, 2.889329, 9.813416], [5.571089, 2.889329, 17.659863], [2.76198, 0.000671, 5.890193], [2.708053, 0.000671, 13.73664], [0.04713, 2.890671, 5.879478], [-0.006797, 2.890671, 13.725925], [-0.060724, 2.890671, 21.572372], [1.110535, 1.631939, 23.321588], [1.110535, 1.631939, 31.487559], [1.110535, 1.631939, 39.65353], [4.000535, 1.258061, 23.916856], [4.000535, 1.258061, 32.082827], [4.000535, 1.258061, 40.248798], [4.148834, 1.258061, 0.297634], [1.482867, 4.521939, 23.321588], [1.482867, 4.521939, 31.487559], [1.482867, 4.521939, 39.65353], [4.372867, 4.148061, 23.916856], [4.372867, 4.148061, 32.082827], [4.372867, 4.148061, 40.248798], [4.521166, 4.148061, 0.297634], [0.252887, 0.085236, 25.660715], [0.252887, 0.085236, 33.826686], [0.252887, 0.085236, 41.992657], [2.340515, 2.975236, 25.660715], [2.340515, 2.975236, 33.826686], [2.340515, 2.975236, 41.992657], [1.110535, 1.631939, 27.999841], [1.110535, 1.631939, 36.165812], [1.110535, 1.631939, 44.331783], [4.000535, 1.258061, 27.404574], [4.000535, 1.258061, 35.570545], [4.000535, 1.258061, 43.736516], [1.482867, 4.521939, 27.999841], [1.482867, 4.521939, 36.165812], [1.482867, 4.521939, 44.331783], [4.372867, 4.148061, 27.404574], [4.372867, 4.148061, 35.570545], [4.372867, 4.148061, 43.736516], [5.230515, 5.694764, 21.577729], [5.230515, 5.694764, 29.7437], [5.230515, 5.694764, 37.909671], [5.230515, 5.694764, 46.075642], [3.142887, 2.804764, 29.7437], [3.142887, 2.804764, 37.909671], [3.142887, 2.804764, 46.075642], [5.631701, 0.0, 23.619222], [5.631701, 0.0, 31.785193], [5.631701, 0.0, 39.951164], [2.741701, 2.89, 23.619222], [2.741701, 2.89, 31.785193], [2.741701, 2.89, 39.951164], [2.89, 2.89, 0.0], [5.631701, 0.0, 27.702207], [5.631701, 0.0, 35.868178], [5.631701, 0.0, 44.034149], [2.741701, 2.89, 27.702207], [2.741701, 2.89, 35.868178], [2.741701, 2.89, 44.034149], [2.77237, 5.63306, 25.660715], [2.77237, 5.63306, 33.826686], [2.77237, 5.63306, 41.992657], [5.601032, 2.74306, 25.660715], [5.601032, 2.74306, 33.826686], [5.601032, 2.74306, 41.992657], [2.711032, 0.14694, 21.577729], [2.711032, 0.14694, 29.7437], [2.711032, 0.14694, 37.909671], [2.711032, 0.14694, 46.075642], [5.66237, 3.03694, 29.7437], [5.66237, 3.03694, 37.909671], [-0.11763, 3.03694, 46.075642]]}, "structure_after_relaxing_A": {"symbols": ["O", "O", "O", "O", "O", "O", "O", "O", "O", "O", "O", "O", "O", "O", "O", "O", "O", "O", "O", "O", "O", "O", "O", "O", "O", "O", "O", "O", "O", "O", "O", "O", "O", "Sn", "Sn", "Sn", "Ti", "Ti", "Ti", "Ti", "Ti", "Sn", "Sn", "Sn", "Pb", "Pb", "Pb", "Pb", "Pb", "Pb", "Pb", "Pb", "Pb", "Pb", "Pb", "O", "O", "O", "O", "O", "O", "O", "O", "O", "O", "O", "O", "O", "O", "O", "O", "O", "O", "O", "O", "O", "O", "O", "O", "O", "O", "O", "O", "O", "O", "O", "O", "O", "O", "O", "O", "O", "O", "O", "Hf", "Hf", "Hf", "Hf", "Hf", "Hf", "Hf", "Hf", "Hf", "Hf", "Hf", "Hf", "Hf", "Sr", "Sr", "Sr", "Sr", "Sr", "Sr", "Sr", "Sr", "Sr", "Sr", "Sr", "Sr", "Sr"], "cell": [[5.78, 0.0, 0.0], [0.0, 5.78, 0.0], [-0.148299, 0.0, 48.117135]], "positions": [[1.160447, 1.558955, 47.720587], [1.424492, 1.47114, 7.593688], [1.359996, 1.501169, 15.47575], [4.246606, 1.4701, 8.099239], [4.202918, 1.511964, 15.918769], [1.400385, 4.463466, 47.765177], [1.425541, 4.3099, 7.593655], [1.375061, 4.342668, 15.422724], [4.247654, 4.30886, 8.099206], [4.148126, 4.364172, 15.909356], [0.253839, -0.110697, 1.996501], [0.226486, 0.000293, 9.864995], [0.1276, 0.134391, 17.706399], [2.603197, 2.73253, 1.963525], [2.528697, 2.890293, 9.751123], [2.498547, 3.016984, 17.602769], [1.396511, 1.35191, 4.158845], [1.329643, 1.4199, 12.022462], [1.273148, 1.460445, 19.869818], [4.316876, 1.341067, 3.736153], [4.287528, 1.41886, 11.516911], [4.256694, 1.500351, 19.412916], [1.365137, 4.298317, 4.166155], [1.330691, 4.36114, 12.02243], [1.28015, 4.42592, 19.830448], [4.376637, 4.28641, 3.693758], [4.288577, 4.3601, 11.516879], [4.171021, 4.475895, 19.458445], [5.454383, 5.66198, 5.833371], [5.391733, 5.779707, 13.674347], [3.134645, 2.820806, 5.949052], [3.089523, 2.889707, 13.788218], [3.030516, 2.889952, 21.605377], [-0.006097, 0.034803, -0.074498], [5.726073, 0.0, 7.846447], [5.668128, -0.029349, 15.686959], [2.836073, 2.89, 7.846447], [2.806153, 2.864586, 15.682103], [5.757903, 0.09633, 3.922408], [5.69911, 0.0, 11.769671], [5.6583, -0.108889, 19.650073], [2.86753, 2.915328, 3.946242], [2.80911, 2.89, 11.769671], [2.751737, 2.886638, 19.612037], [2.952659, 5.944521, 1.975764], [2.910167, 5.779329, 9.802701], [2.837268, 5.61572, 17.615004], [5.718501, 3.157549, 2.023062], [5.625016, 2.889329, 9.813416], [5.616466, 2.618856, 17.69447], [2.770891, 0.101408, 5.916931], [2.708053, 0.000671, 13.73664], [0.02267, 3.090997, 5.867912], [-0.006797, 2.890671, 13.725925], [-0.105712, 2.64174, 21.532628], [1.10564, 1.643091, 23.40605], [1.110535, 1.631939, 31.487559], [1.111502, 1.630481, 39.640268], [4.016536, 1.259979, 23.883462], [4.000535, 1.258061, 32.082827], [4.001126, 1.262685, 40.239279], [4.144092, 1.246929, 0.141983], [1.558146, 4.586376, 23.425159], [1.482867, 4.521939, 31.487559], [1.478546, 4.521499, 39.640677], [4.366093, 4.169236, 23.959919], [4.372867, 4.148061, 32.082827], [4.367887, 4.152695, 40.239217], [4.494611, 4.175406, 0.153361], [0.242311, 0.095087, 25.670387], [0.252887, 0.085236, 33.826686], [0.254367, 0.091173, 41.973281], [2.352103, 2.952712, 25.677219], [2.340515, 2.975236, 33.826686], [2.328662, 2.979986, 41.966969], [1.1154, 1.625222, 28.01025], [1.110535, 1.631939, 36.165812], [1.09999, 1.642087, 44.289749], [4.005246, 1.252508, 27.419302], [4.000535, 1.258061, 35.570545], [3.992615, 1.262152, 43.710651], [1.487702, 4.517817, 28.002548], [1.482867, 4.521939, 36.165812], [1.480168, 4.529118, 44.288015], [4.381033, 4.139291, 27.41225], [4.372867, 4.148061, 35.570545], [4.366447, 4.152457, 43.707325], [5.345565, 5.893565, 21.550981], [5.229867, 5.689612, 29.74804], [5.230515, 5.694764, 37.909671], [5.233794, 5.7004, 46.030694], [3.147514, 2.803072, 29.749883], [3.142887, 2.804764, 37.909671], [3.120574, 2.822855, 46.028515], [5.658227, -0.061334, 23.647385], [5.631701, 0.0, 31.785193], [5.62994, 0.001769, 39.940883], [2.747638, 2.880147, 23.651269], [2.741701, 2.89, 31.785193], [2.739687, 2.891757, 39.93793], [2.866113, 2.918924, -0.083114], [5.633328, -0.007438, 27.71366], [5.631701, 0.0, 35.868178], [5.628906, 0.003649, 44.003703], [2.74812, 2.885533, 27.713563], [2.741701, 2.89, 35.868178], [2.729601, 2.893223, 43.99258], [2.777962, 5.634231, 25.657514], [2.77237, 5.63306, 33.826686], [2.767514, 5.634656, 41.972652], [5.608726, 2.714129, 25.666381], [5.601032, 2.74306, 33.826686], [5.597046, 2.744335, 41.973867], [2.76661, 0.02243, 21.550427], [2.712259, 0.145586, 29.746753], [2.711032, 0.14694, 37.909671], [2.706376, 0.143682, 46.039987], [5.663803, 3.033283, 29.746661], [5.66237, 3.03694, 37.909671], [-0.140296, 3.03642, 46.038975]]}}, "run_times": ["r²SCAN relaxation of a strained layer in the DFT code, 4 runs (20 atoms): 47 to 96 s each on 16 vCPUs (Intel Xeon).", "r²SCAN bands and permittivity of a strained layer in the DFT code, 2 runs (20 atoms): 124 to 168 s each on 16 vCPUs (Intel Xeon).", "r²SCAN, HSE06, dielectric-dependent hybrid and spin–orbit levels of a strained layer in the DFT code, 2 runs (20 atoms): 177 to 291 s each on 16 vCPUs (AMD EPYC, Intel Xeon).", "r²SCAN relaxation of the superlattice (120 atoms): 582 s on 16 vCPUs (Intel Xeon)."]}